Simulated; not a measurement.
{"formula": "GaSn4Sb5", "space_group": "R3m", "property": "effective masses", "method": {"name": "r²SCAN+rVV10 without spin–orbit coupling or phonons, as the bare bands' conductivity masses, averaged over each edge's carriers at 300 K", "program": "The DFT code and BoltzTraP2 26.3.1", "known_error": "In our tests against HSE06 with spin–orbit coupling, r²SCAN's mean masses were 8% off for the electrons of 12 semiconductors and 13% off for the holes of nine, which were mostly too light."}, "notes": ["A carrier's mass is the harmonic mean over directions.", "The distance to the next band is the least at one k-point, among the states within 0.1 eV of the edge.", "Spin–orbit coupling on its heavy atoms can change the masses markedly.", "Coordinates of k are in the reciprocal axes of the conventional cell.", "The remaining notes are on the crystal's structure and ground state.", "With spin–orbit coupling a gap in r²SCAN+rVV10 is usually too narrow, so it needn't be nearer the real one than the gap without."], "caution": "The crystal's structure or ground state is in some doubt; see the notes after the results.", "values": {"electron_mass_mₑ": 0.51, "electron_masses_by_direction_mₑ": {"in the ab plane": 0.37, "along c": 1.7}, "electron_density_of_states_mass_mₑ": 1.0, "effective_density_of_conduction_states_at_300_K_per_cm3": 2.6e+19, "conduction_bottom_at": "zone-boundary point k = (0, 0.5, 1)", "distance_to_the_next_conduction_band_eV": 0.24, "hole_mass_mₑ": 0.32, "hole_masses_by_direction_mₑ": {"in the ab plane": 0.99, "along c": 0.14}, "hole_density_of_states_mass_mₑ": 1.2, "effective_density_of_valence_states_at_300_K_per_cm3": 3.5e+19, "valence_top_at": "near k = (0.04, 0.04, 0)", "distance_to_the_next_valence_band_eV": 0.08}, "structure": {"cell": {"a": 4.349, "c": 68.776}, "sites": [["Ga", "3a", 0, 0, 0], ["Sn", "3a", 0, 0, 0.1952], ["Sn", "3a", 0, 0, 0.3871], ["Sn", "3a", 0, 0, 0.608], ["Sn", "3a", 0, 0, 0.8004], ["Sb", "3a", 0, 0, 0.1543], ["Sb", "3a", 0, 0, 0.3461], ["Sb", "3a", 0, 0, 0.5477], ["Sb", "3a", 0, 0, 0.7397], ["Sb", "3a", 0, 0, 0.962]], "relaxed_in": "r²SCAN+rVV10", "starting_structure": "a calculated one from the Alexandria database"}, "ground_state": {"method": "r²SCAN+rVV10", "program": "dft", "energy_above_hull_meV_per_atom": 125, "magnetic_order": "none"}, "notes_on_the_results": {"notes": ["The remaining notes are on the crystal's structure and ground state.", "In r²SCAN+rVV10, a gap as narrow as this crystal's is often half the real one, or less."]}, "run_times": {"this_property": ["r²SCAN+rVV10 single point with band energies, 2 runs (10 atoms, 64 k-points): 21 s (bands at 1 k-point) and 34 s (bands at 24 k-points) on 4 vCPUs (Intel Xeon).", "r²SCAN+rVV10 single point with band energies, 5 runs (10 atoms, 64 k-points): from 23 s to 47 s (both of those: bands at 320 k-points) on 16 vCPUs, summing to 2.9 min.", "BoltzTraP2, band interpolation and Boltzmann transport (10 atoms, 7 bands, 602 irreducible k-points): 15 s on 4 vCPUs (AMD EPYC).", "Together these used 51 vCPU-minutes."]}}